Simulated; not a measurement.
{"formula": "Y6Ge2AsSe3", "space_group": "C2/m", "property": "plasma frequency and Fermi velocity", "method": {"name": "r²SCAN+rVV10", "program": "The DFT code and BoltzTraP2 26.3.1", "known_error": "In our tests on 28 metals, its plasma frequencies missed the measured ones by 13% in the median and were mostly too high, most of all in the magnets Fe and FeSn, at 1.7 and 2.6 times the measured."}, "notes": ["BoltzTraP2 interpolated the bands from 205 irreducible k-points. The sums over the Fermi surface are at 300 K, without spin–orbit coupling. The plasma frequency is Drude's, unscreened. All electrons are taken to have one mean free path λ, which isn't calculated. Correlations that make electrons heavier are left out."], "structure": {"cell": {"a": 17.941, "b": 4.106, "c": 8.229, "beta": 103.36}, "sites": [["Y", "4i", 0.1648, 0, 0.0928], ["Y", "4i", 0.1698, 0, 0.5757], ["Y", "4i", 0.4954, 0, 0.7549], ["Ge", "4i", 0.3337, 0, 0.6678], ["As", "2a", 0, 0, 0], ["Se", "2c", 0, 0, 0.5], ["Se", "4i", 0.3348, 0, 0.1661]], "relaxed_in": "r²SCAN+rVV10", "starting_structure": "a calculated one from the Alexandria database"}, "values": {"plasma_frequency_eV": 3.19, "rms_fermi_velocity_1e5_m_per_s": 7.37, "resistivity_times_mean_free_path_1e-16_ohm_m2": 36.8, "lowest_plasma_frequency_eV": 2.72, "highest_plasma_frequency_eV": 3.5, "resistivity_times_mean_free_path_along_best_axis_1e-16_ohm_m2": 31.8, "resistivity_times_mean_free_path_along_worst_axis_1e-16_ohm_m2": 47.2}, "ground_state": {"method": "r²SCAN+rVV10", "program": "dft", "energy_above_hull_meV_per_atom": 0, "magnetic_order": "none"}, "notes_on_the_results": {"notes": ["The plasma frequency is 3.50 eV along b, 3.29 at 3° from the normal to the ab plane and 2.72 at 3° from a, with a root mean square of 3.19. On their own k-mesh, these sums have 0.18 states per eV and atom at the Fermi level.", "The resistivity times λ is 31.8 × 10⁻¹⁶ Ω m² along b, 34.7 at 7° from the normal to the ab plane and 47.2 at 7° from a, with a harmonic mean of 36.8."]}, "run_times": {"this_property": ["r²SCAN+rVV10 single point with band energies, 3 runs (12 atoms, 160 k-points): from 16 s (bands at 85 k-points) to 33 s (bands at 320 k-points) on 16 vCPUs (AMD EPYC), summing to 71 s.", "BoltzTraP2, band interpolation and Boltzmann transport, 2 runs (12 atoms, 3 bands): 4 s (205 irreducible k-points) and 5 s (85 irreducible k-points) on 4 vCPUs (AMD EPYC).", "Together these used 20 vCPU-minutes."]}}